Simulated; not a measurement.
{"material": "amorphous SiO₂/largely crystalline HfO₂ with an oxide layer of 50% Dy and 50% V", "family": "dipole layers between amorphous silica and largely crystalline hafnia", "design": {"dopant": "Dy", "codopant": "V", "share": 50}, "added_cations_1e14_per_cm2": {"Dy": 3.63, "V": 3.63}, "method": "Learned potentials made this structure. NEP89 quenched the two films, and PET-MAD relaxed them, and then, with every mass set to 25 u, melted the middle of the stack at 5000 K, held it at 3200 K for 4.5 ps, cooled it to 1400 K in 9 ps and then to 100 K, and relaxed it. r²SCAN in our DFT code at 500 eV (PAW, Γ point, dipole correction) then relaxed it for up to 12 steps, towards 0.12 eV/Å. Atoms tagged 0 stayed where the potentials put them, and those tagged 2 moved as one body. The undoped stacks' and crystalline oxides' values were calculated beforehand in our DFT code, with the same PAW files. A threshold shift is the vacuum step of a blank, which is the same stack with a layer of HfO₂, less this stack's. The learned potential is poor for open 4f shells, so it melted Y in place of Dy, and only the DFT relaxation tells the two apart. There Dy is trivalent, with its 4f electrons held in the core, so their levels are left out of the gap.", "check_against_measurements": "This method missed its check: for six elements, differences between mean shifts were 0.32 V off, where 0.25 was allowed and predicting no change gives 0.44. That supports a large change's direction, and not its size. The other quantities are unchecked. Measured with Dy alone, in other stacks: about −0.25 V from a 1 nm cap, of which an unknown share reached the interface (Van Elshocht et al., Journal of Vacuum Science and Technology B 27, 209, 2009). No measured shift was compared for V.", "limits": "There is no silicon channel, gate metal or fixed charge, and the layer was put at the interface by hand. The potentials have no explicit long-range electrostatics. PET-MAD's energies favour large dipoles more than r²SCAN's do, so it probably exaggerates differences between layers. The slab's free faces can set its gap. The melt's height is fixed by an assumed volume for each oxide, which the added thickness mostly repeats.", "note": "This is one small glass. Its step scatters from glass to glass by 0.6 to 1.2 V, depending on the layer, so only the mean of many is a prediction. A state's shares are as our DFT code divides it among the atoms, and another division would give other shares.", "caution": "Some of these results are doubtful; see the notes after them.", "zero_of_the_shifts": "The blank only adds HfO₂ to HfO₂, which should shift nothing, yet its vacuum step lies 0.26 ± 0.05 V from that of the stack with no layer, for an unknown cause. So the zero of these shifts is unsure by about that much, and those from the blank were mostly more negative than the measured ones.", "threshold_shift_of_all_cells_V": {"mean": -0.297, "standard_error": 0.083, "cells": 126, "mean_from_the_stack_with_no_layer": -0.037}, "r2SCAN": {"vacuum_step_hafnia_less_silica_eV": -0.748, "slab_gap_eV": 2.081, "highest_filled_state_shares": {"O": 0.95, "Si": 0.0, "Hf": 0.04, "V": 0.0, "Dy": 0.0}, "lowest_empty_state_shares": {"O": 0.26, "Si": 0.02, "Hf": 0.0, "V": 0.71, "Dy": 0.0}, "threshold_shift_V": -0.822, "largest_force_left_eV_per_angstrom": 0.054, "dopants": {"Dy": {"effective_coordination_number": 5.37, "oxygen_bond_angstrom": 2.252, "share_of_its_oxygens_on_Si": 0.17, "share_of_its_oxygens_on_Hf": 0.61}, "V": {"effective_coordination_number": 4.01, "oxygen_bond_angstrom": 1.723, "share_of_its_oxygens_on_Si": 0.29, "share_of_its_oxygens_on_Hf": 0.35}}, "Si_O_Si_bridges": 44, "oxygens_on_one_Si": 8, "O_O_bonds": 0}, "structure_from_the_learned_potentials": {"cell_angstrom": [10.5, 10.5, 30.0], "elements": "O Si Si O O Si Si O O Si O O O O O O Si Si O O O O O Si O O O O O Si O O Si Si Si O O O O O Si O Si O O Si O Si O O O O O O Si Si Si O Si O Si O O O O O Si Si Si O O O O O O O Hf O O Hf Hf O Hf O Hf O O Hf O O O Hf O O Hf O Hf O O Hf O O O O Hf O O O Hf Hf O O O Hf O Hf O Hf O O O Hf O Hf O Hf O O O Hf O O Hf O O Hf O Hf O O O Hf O O V Dy V O O O V O Dy Dy O Dy O O O O O O O O O V O O", "tags": "011101101001001000001100111100000101100011010011010001100011010011011000122121121211212112122221111211222212211222212111211221121211122122112122111111111111111111111111", "positions_angstrom": [[3.617, 1.126, 7.566], [10.301, 2.594, 11.173], [7.891, 1.296, 11.906], [7.806, 0.972, 10.305], [2.63, 7.328, 5.739], [7.348, 6.33, 12.022], [2.614, 2.592, 11.407], [6.095, 4.151, 5.976], [7.62, 9.225, 14.883], [1.507, 3.139, 6.362], [9.418, 0.23, 6.193], [2.867, 6.611, 12.194], [2.141, 4.634, 6.123], [0.182, 6.115, 6.185], [5.88, 3.038, 10.438], [10.441, 2.784, 6.03], [6.279, 2.517, 6.166], [1.749, 6.162, 6.515], [7.219, 9.412, 7.044], [8.988, 1.961, 8.116], [5.456, 8.679, 15.981], [9.027, 2.432, 12.17], [2.459, 2.173, 5.465], [8.832, 9.543, 7.146], [7.601, 7.913, 12.37], [4.626, 8.467, 11.232], [0.746, 6.091, 10.788], [2.675, 9.153, 13.105], [9.32, 8.074, 6.749], [2.61, 7.685, 8.835], [4.846, 8.746, 6.506], [6.202, 2.205, 7.765], [6.778, 5.261, 6.966], [7.38, 9.217, 13.225], [9.443, 6.507, 7.121], [10.358, 1.293, 10.21], [6.525, 1.834, 12.564], [1.699, 2.822, 7.957], [9.465, 6.393, 8.752], [7.808, 2.2, 5.714], [1.809, 5.42, 11.82], [6.074, 6.348, 10.941], [3.26, 8.761, 6.282], [10.103, 3.926, 10.238], [5.09, 1.649, 5.45], [9.194, 1.832, 6.491], [2.697, 1.722, 10.042], [5.978, 9.918, 15.067], [9.324, 9.931, 8.644], [8.611, 5.858, 11.133], [3.969, 6.852, 9.148], [2.619, 8.9, 7.76], [6.53, 4.688, 8.466], [2.088, 8.408, 10.228], [5.372, 2.8, 11.976], [3.077, 2.262, 8.593], [6.088, 8.315, 7.412], [6.265, 6.781, 6.922], [9.834, 5.564, 10.156], [2.663, 4.208, 11.155], [3.602, 1.123, 5.935], [3.926, 2.049, 12.171], [8.343, 5.433, 6.622], [1.749, 6.509, 8.123], [8.281, 10.413, 12.639], [4.321, 6.005, 14.857], [5.746, 3.326, 8.843], [9.094, 0.882, 9.309], [5.214, 7.41, 10.1], [5.972, 8.356, 9.045], [3.092, 10.142, 5.432], [4.138, 3.494, 8.693], [1.572, 2.472, 17.218], [0.284, 7.922, 22.544], [0.332, 9.674, 24.499], [9.27, 6.4, 20.327], [1.698, 9.672, 23.024], [3.646, 7.62, 20.207], [1.391, 4.524, 18.796], [6.947, 2.665, 23.043], [10.41, 8.151, 20.396], [5.536, 0.92, 22.554], [10.13, 3.077, 17.524], [1.44, 9.583, 20.929], [9.539, 4.416, 24.135], [7.352, 10.316, 17.133], [8.391, 9.67, 24.564], [0.041, 4.556, 20.308], [9.58, 6.393, 14.388], [8.058, 4.415, 22.756], [7.225, 5.503, 13.362], [6.947, 6.166, 23.042], [3.134, 9.67, 24.559], [8.393, 6.169, 24.564], [1.698, 2.671, 23.022], [6.723, 9.612, 20.986], [5.542, 8.061, 20.375], [1.492, 6.786, 15.448], [6.458, 7.6, 18.626], [6.95, 9.667, 23.038], [9.512, 10.048, 20.138], [3.823, 4.728, 19.456], [5.577, 2.665, 24.515], [5.532, 4.415, 22.556], [1.697, 6.172, 23.024], [2.813, 7.922, 22.74], [8.42, 2.901, 16.501], [8.062, 7.917, 22.751], [9.537, 7.918, 24.134], [5.502, 4.148, 20.434], [6.468, 6.105, 20.76], [5.533, 7.911, 22.556], [8.392, 2.665, 24.568], [9.539, 0.919, 24.133], [5.578, 6.164, 24.515], [2.817, 9.358, 18.762], [0.282, 4.421, 22.543], [5.814, 0.904, 20.441], [7.823, 6.301, 16.839], [9.366, 4.701, 18.548], [0.334, 2.671, 24.5], [2.786, 2.842, 18.976], [6.786, 2.678, 21.026], [4.28, 4.419, 24.137], [5.577, 9.668, 24.505], [2.555, 6.286, 19.153], [1.35, 6.151, 20.877], [2.816, 0.92, 22.738], [10.013, 2.588, 19.616], [4.28, 7.918, 24.137], [3.338, 7.408, 17.705], [4.65, 9.906, 19.511], [0.534, 0.982, 20.416], [2.812, 4.424, 22.74], [0.333, 6.169, 24.501], [7.325, 8.247, 16.92], [0.286, 0.925, 22.542], [4.282, 0.918, 24.135], [8.88, 8.655, 18.187], [1.6, 2.781, 20.905], [8.064, 0.918, 22.748], [7.76, 5.858, 18.903], [3.135, 2.671, 24.551], [3.135, 6.172, 24.556], [4.729, 4.413, 14.543], [3.331, 7.898, 15.675], [8.592, 10.454, 18.452], [1.172, 7.973, 18.911], [6.04, 3.891, 15.563], [7.332, 1.112, 19.106], [0.496, 5.65, 14.75], [1.151, 2.408, 12.075], [8.107, 4.805, 15.228], [6.463, 2.19, 17.111], [10.426, 4.401, 15.817], [3.141, 1.489, 16.04], [1.13, 4.971, 13.204], [3.453, 3.382, 14.854], [9.794, 0.856, 17.761], [4.246, 2.307, 17.64], [6.605, 4.252, 18.764], [5.434, 0.848, 15.512], [5.803, 9.665, 13.447], [2.859, 9.879, 16.816], [5.134, 4.146, 12.816], [2.986, 8.285, 11.767], [4.384, 2.356, 20.272], [2.105, 0.803, 19.169]]}, "structure_after_r2SCAN": {"cell_angstrom": [10.5, 10.5, 30.0], "elements": "O Si Si O O Si Si O O Si O O O O O O Si Si O O O O O Si O O O O O Si O O Si Si Si O O O O O Si O Si O O Si O Si O O O O O O Si Si Si O Si O Si O O O O O Si Si Si O O O O O O O Hf O O Hf Hf O Hf O Hf O O Hf O O O Hf O O Hf O Hf O O Hf O O O O Hf O O O Hf Hf O O O Hf O Hf O Hf O O O Hf O Hf O Hf O O O Hf O O Hf O O Hf O Hf O O O Hf O O V Dy V O O O V O Dy Dy O Dy O O O O O O O O O V O O", "tags": "011101101001001000001100111100000101100011010011010001100011010011011000122121121211212112122221111211222212211222212111211221121211122122112122111111111111111111111111", "positions_angstrom": [[3.617, 1.126, 7.566], [10.321, 2.622, 11.147], [7.907, 1.365, 11.892], [7.808, 1.02, 10.293], [2.63, 7.328, 5.739], [7.354, 6.408, 11.99], [2.635, 2.62, 11.392], [6.095, 4.151, 5.976], [7.593, 9.311, 14.797], [1.507, 3.139, 6.362], [9.418, 0.23, 6.193], [2.884, 6.63, 12.142], [2.141, 4.634, 6.123], [0.182, 6.115, 6.185], [5.889, 3.043, 10.428], [10.441, 2.784, 6.03], [6.279, 2.517, 6.166], [1.749, 6.162, 6.515], [7.219, 9.412, 7.044], [8.988, 1.961, 8.116], [5.385, 8.881, 15.867], [9.05, 2.492, 12.142], [2.459, 2.173, 5.465], [8.832, 9.543, 7.146], [7.586, 8.008, 12.268], [4.624, 8.48, 11.22], [0.757, 6.118, 10.75], [2.676, 9.163, 13.097], [9.32, 8.074, 6.749], [2.61, 7.685, 8.835], [4.846, 8.746, 6.506], [6.202, 2.205, 7.765], [6.778, 5.261, 6.966], [7.379, 9.301, 13.15], [9.443, 6.507, 7.121], [10.368, 1.307, 10.199], [6.559, 1.922, 12.57], [1.699, 2.822, 7.957], [9.465, 6.393, 8.752], [7.808, 2.2, 5.714], [1.821, 5.443, 11.773], [6.09, 6.362, 10.906], [3.26, 8.761, 6.282], [10.116, 3.95, 10.213], [5.09, 1.649, 5.45], [9.194, 1.832, 6.491], [2.725, 1.72, 10.046], [5.964, 10.094, 14.958], [9.324, 9.931, 8.644], [8.629, 5.888, 11.143], [3.969, 6.852, 9.148], [2.619, 8.9, 7.76], [6.53, 4.688, 8.466], [2.08, 8.417, 10.22], [5.386, 2.858, 11.972], [3.077, 2.262, 8.593], [6.088, 8.315, 7.412], [6.265, 6.781, 6.922], [9.838, 5.584, 10.154], [2.666, 4.228, 11.103], [3.602, 1.123, 5.935], [3.942, 2.102, 12.181], [8.343, 5.433, 6.622], [1.749, 6.509, 8.123], [8.327, 10.481, 12.6], [4.342, 6.236, 14.722], [5.746, 3.326, 8.843], [9.098, 0.886, 9.31], [5.209, 7.415, 10.094], [5.972, 8.356, 9.045], [3.092, 10.142, 5.432], [4.138, 3.494, 8.693], [1.528, 2.631, 17.073], [0.201, 8.102, 22.391], [0.25, 9.853, 24.346], [9.211, 6.586, 20.171], [1.616, 9.851, 22.871], [3.56, 7.804, 20.038], [1.303, 4.7, 18.627], [6.865, 2.844, 22.89], [10.345, 8.331, 20.239], [5.454, 1.099, 22.401], [10.079, 3.21, 17.403], [1.375, 9.751, 20.774], [9.456, 4.595, 23.982], [7.276, 10.498, 16.967], [8.309, 9.849, 24.412], [-0.02, 4.729, 20.159], [9.576, 6.522, 14.239], [7.976, 4.594, 22.603], [7.181, 5.632, 13.345], [6.865, 6.345, 22.889], [3.052, 9.849, 24.406], [8.31, 6.349, 24.411], [1.616, 2.85, 22.869], [6.647, 9.79, 20.829], [5.455, 8.238, 20.237], [1.482, 6.902, 15.321], [6.362, 7.755, 18.499], [6.868, 9.846, 22.885], [9.466, 10.259, 19.973], [3.744, 4.901, 19.3], [5.495, 2.845, 24.362], [5.449, 4.594, 22.403], [1.615, 6.351, 22.871], [2.731, 8.102, 22.587], [8.378, 3.05, 16.355], [7.979, 8.096, 22.598], [9.455, 8.097, 23.981], [5.42, 4.321, 20.28], [6.401, 6.277, 20.62], [5.45, 8.09, 22.403], [8.309, 2.844, 24.415], [9.457, 1.098, 23.98], [5.496, 6.343, 24.362], [2.751, 9.538, 18.613], [0.199, 4.6, 22.39], [5.741, 1.08, 20.296], [7.808, 6.499, 16.744], [9.257, 4.816, 18.442], [0.252, 2.85, 24.347], [2.726, 3.024, 18.827], [6.706, 2.853, 20.866], [4.198, 4.598, 23.984], [5.494, 9.847, 24.352], [2.478, 6.459, 18.982], [1.275, 6.334, 20.709], [2.733, 1.099, 22.585], [9.973, 2.721, 19.456], [4.198, 8.098, 23.984], [3.272, 7.578, 17.54], [4.584, 10.079, 19.36], [0.5, 1.154, 20.286], [2.729, 4.603, 22.588], [0.251, 6.349, 24.348], [7.241, 8.421, 16.829], [0.204, 1.104, 22.39], [4.199, 1.097, 23.982], [8.782, 8.846, 18.087], [1.535, 2.973, 20.752], [7.982, 1.097, 22.595], [7.684, 6.023, 18.79], [3.052, 2.85, 24.398], [3.052, 6.352, 24.403], [4.735, 4.629, 14.461], [3.283, 8.115, 15.533], [8.531, 10.646, 18.305], [1.099, 8.16, 18.747], [6.009, 4.104, 15.516], [7.274, 1.29, 18.952], [0.476, 5.77, 14.645], [1.168, 2.43, 12.045], [8.096, 4.989, 15.203], [6.412, 2.344, 16.98], [10.383, 4.574, 15.742], [3.101, 1.67, 15.908], [1.114, 5.0, 13.14], [3.435, 3.637, 14.792], [9.733, 0.999, 17.556], [4.2, 2.468, 17.502], [6.516, 4.428, 18.613], [5.407, 1.038, 15.352], [5.818, 9.811, 13.334], [2.805, 10.069, 16.664], [5.149, 4.234, 12.75], [2.989, 8.308, 11.75], [4.311, 2.528, 20.118], [2.062, 0.979, 19.033]]}, "notes_on_the_results": {"known_limit": "Where our DFT code holds a lanthanide's 4f shell in the core, it uses pslibrary's PAW files with an added f projector. That projector was set by agreement with VASP, so a repeat in VASP isn't wholly independent. "}, "run_times": ["melt and quench of 2 cells with the learned potential PET-MAD, 64 runs (168 atoms): 2,543 to 5,725 s each on 4 vCPUs (AMD EPYC, Intel Xeon).", "r²SCAN relaxation in our DFT code, 128 runs (168 atoms): 115 to 1,198 s each on 16 vCPUs (AMD EPYC, Intel Xeon).", "HSE06 single point in our DFT code, 4 runs (168 atoms): 693 to 1,513 s each on 16 vCPUs (AMD EPYC, Intel Xeon)."]}